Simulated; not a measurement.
{"formula": "TlSbS2", "space_group": "P-1", "property": "the electronic permittivity and Born charges in a chosen functional, on the same structure", "method": {"name": "the electrons' response, starting from the crystal as relaxed in r²SCAN+rVV10", "program": "our DFT code", "settings": {"functional": "r2scan"}, "run_in": "r²SCAN", "as_run": ["Our DFT code calculated the response to a field by perturbation theory in r²SCAN, on the structure from r²SCAN+rVV10."], "by_quantity": ["birefringence: r²SCAN, on the structure from r²SCAN+rVV10, of the electrons alone, at long wavelengths; in size", "electronic permittivity: r²SCAN, on the structure from r²SCAN+rVV10", "refractive index: r²SCAN, on the structure from r²SCAN+rVV10, of the electrons alone, at long wavelengths"], "in_general": "Perturbation theory in the chosen functional, with no U, gives the electrons' response to a uniform field, with local fields and exchange and correlation. The structure and magnetic order stay the ground state's, so a difference between functionals is the electrons' alone. Against about 20 crystals' measurements, the mean permittivity in PBEsol was typically 10% high, in r²SCAN 4% high and in HSE06 2% off, more at narrow gaps. Our DFT code, or in a repeat VASP, gives the permittivity and the Born charges, and our own scripts impose the crystal's symmetry and the charges' sum rule, and take square roots for the indices."}, "notes": ["Our DFT code calculated the response to a field by perturbation theory in r²SCAN, on the structure from r²SCAN+rVV10."], "values": {"electronic_permittivity_in_r²SCAN": 9.17, "refractive_index_in_r²SCAN": 3.029, "birefringence_in_r²SCAN": 0.581}, "structure": {"cell": {"a": 6.148, "b": 6.319, "c": 11.78, "alpha": 101.37, "beta": 97.6, "gamma": 104.03}, "sites": [["Tl", "2i", 0.0606, 0.3087, 0.1613], ["Tl", "2i", 0.3987, 0.7169, 0.5841], ["Sb", "2i", 0.095, 0.2168, 0.6556], ["Sb", "2i", 0.468, 0.7854, 0.0939], ["S", "2i", 0.0877, 0.1824, 0.4058], ["S", "2i", 0.1271, 0.2134, 0.8803], ["S", "2i", 0.4863, 0.8125, 0.8613], ["S", "2i", 0.499, 0.7795, 0.3251]], "relaxed_in": "r²SCAN+rVV10", "starting_structure": "a measured one from the Crystallography Open Database"}, "notes_on_the_results": {"notes": ["Electronic permittivity ε∞, with the ions held: principal values of 7.77, 8.40 and 11.35, with a mean of 9.17. Well below the gap and above the vibrations, the mean gives a refractive index of 3.029, and the birefringence is 0.581.", "Born charges in e, as means over directions, with their range over an element's sites: Tl +2.23 to +2.25, Sb +3.32 to +3.52, S −2.98 to −2.72."]}, "run_times": {"this_calculation": ["Our DFT code, r²SCAN single point (16 atoms, 40 k-points): 48 s on 4 vCPUs (Intel Xeon).", "Our DFT code, r²SCAN DFPT permittivity and Born charges with their ground state (16 atoms, 40 k-points, further k-points of its own for the field's response): 91 s on 16 vCPUs (AMD EPYC).", "Together these used 27 vCPU-minutes."]}}